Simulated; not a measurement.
{"formula": "C19H6F6O6", "space_group": "P2_1", "property": "electric field gradients and quadrupole couplings", "method": {"name": "r²SCAN+rVV10", "program": "dft", "known_error": "In our tests on 74 crystals, 83 quadrupole couplings of various elements lay typically 10% from the measured ones, and within 25% four times in five, though small ones can be far off."}, "notes": ["The gradients are for atoms at rest. Vzz is the tensor's principal value of largest size. A coupling is the size of eQVzz/h, for the isotope's tabulated quadrupole moment Q (Stone, IAEA, INDC(NDS)-0833, 2021). A site's number counts its element's sites in the structure's order.", "Our tests had no ²H. Where water or a CH₃, NH₃ or NH₄ group turns, a measured coupling is an average, and can be far smaller.", "The remaining notes are on the crystal's structure and ground state.", "In a crystal of molecules, the gap in r²SCAN+rVV10 was typically 35 to 45% narrower than by G₀W₀ in our tests."], "caution": "Some of these results are doubtful; see the notes after them.", "values": {"sites": {"C1": {"Vzz_1e21_V_per_m2": 3.12, "asymmetry": 0.2}, "C2": {"Vzz_1e21_V_per_m2": 2.33, "asymmetry": 0.71}, "C3": {"Vzz_1e21_V_per_m2": -3.87, "asymmetry": 0.58}, "C4": {"Vzz_1e21_V_per_m2": 0.66, "asymmetry": 0.98}, "C5": {"Vzz_1e21_V_per_m2": -2.15, "asymmetry": 0.72}, "C6": {"Vzz_1e21_V_per_m2": -3.64, "asymmetry": 0.03}, "C7": {"Vzz_1e21_V_per_m2": -3.62, "asymmetry": 0.03}, "C8": {"Vzz_1e21_V_per_m2": 3.37, "asymmetry": 0.25}, "C9": {"Vzz_1e21_V_per_m2": -2.15, "asymmetry": 0.87}, "C10": {"Vzz_1e21_V_per_m2": 2.36, "asymmetry": 0.73}, "C11": {"Vzz_1e21_V_per_m2": -3.87, "asymmetry": 0.65}, "C12": {"Vzz_1e21_V_per_m2": 2.39, "asymmetry": 0.69}, "C13": {"Vzz_1e21_V_per_m2": -3.81, "asymmetry": 0.68}, "C14": {"Vzz_1e21_V_per_m2": 3.24, "asymmetry": 0.24}, "C15": {"Vzz_1e21_V_per_m2": 3.27, "asymmetry": 0.23}, "C16": {"Vzz_1e21_V_per_m2": 3.52, "asymmetry": 0.12}, "C17": {"Vzz_1e21_V_per_m2": 2.34, "asymmetry": 0.75}, "C18": {"Vzz_1e21_V_per_m2": 3.39, "asymmetry": 0.14}, "C19": {"Vzz_1e21_V_per_m2": -3.8, "asymmetry": 0.63}, "H1": {"Vzz_1e21_V_per_m2": 2.76, "asymmetry": 0.07, "isotope": "2H", "quadrupole_coupling_size_MHz": 0.19, "highest_NQR_line_MHz": 0.146}, "H2": {"Vzz_1e21_V_per_m2": 2.8, "asymmetry": 0.07, "isotope": "2H", "quadrupole_coupling_size_MHz": 0.194, "highest_NQR_line_MHz": 0.149}, "H3": {"Vzz_1e21_V_per_m2": 2.81, "asymmetry": 0.07, "isotope": "2H", "quadrupole_coupling_size_MHz": 0.194, "highest_NQR_line_MHz": 0.149}, "H4": {"Vzz_1e21_V_per_m2": 2.82, "asymmetry": 0.08, "isotope": "2H", "quadrupole_coupling_size_MHz": 0.195, "highest_NQR_line_MHz": 0.15}, "H5": {"Vzz_1e21_V_per_m2": 2.88, "asymmetry": 0.04, "isotope": "2H", "quadrupole_coupling_size_MHz": 0.199, "highest_NQR_line_MHz": 0.152}, "H6": {"Vzz_1e21_V_per_m2": 2.85, "asymmetry": 0.05, "isotope": "2H", "quadrupole_coupling_size_MHz": 0.197, "highest_NQR_line_MHz": 0.15}, "O1": {"Vzz_1e21_V_per_m2": 12.8, "asymmetry": 0.39, "Vzz_axis": "at 35° to its shortest bond (to C)", "isotope": "17O", "quadrupole_coupling_size_MHz": 7.91, "highest_NQR_line_MHz": 2.31}, "O2": {"Vzz_1e21_V_per_m2": -15.4, "asymmetry": 0.17, "Vzz_axis": "at 88° to its shortest bond (to C)", "isotope": "17O", "quadrupole_coupling_size_MHz": 9.51, "highest_NQR_line_MHz": 2.84}, "O3": {"Vzz_1e21_V_per_m2": -15.4, "asymmetry": 0.26, "Vzz_axis": "at 88° to its shortest bond (to C)", "isotope": "17O", "quadrupole_coupling_size_MHz": 9.56, "highest_NQR_line_MHz": 2.83}, "O4": {"Vzz_1e21_V_per_m2": -15.4, "asymmetry": 0.2, "Vzz_axis": "at 88° to its shortest bond (to C)", "isotope": "17O", "quadrupole_coupling_size_MHz": 9.54, "highest_NQR_line_MHz": 2.84}, "O5": {"Vzz_1e21_V_per_m2": 13.0, "asymmetry": 0.31, "Vzz_axis": "at 35° to its shortest bond (to C)", "isotope": "17O", "quadrupole_coupling_size_MHz": 8.07, "highest_NQR_line_MHz": 2.38}, "O6": {"Vzz_1e21_V_per_m2": -15.3, "asymmetry": 0.22, "Vzz_axis": "at 88° to its shortest bond (to C)", "isotope": "17O", "quadrupole_coupling_size_MHz": 9.49, "highest_NQR_line_MHz": 2.82}, "F1": {"Vzz_1e21_V_per_m2": 27.8, "asymmetry": 0.03}, "F2": {"Vzz_1e21_V_per_m2": 27.5, "asymmetry": 0.04}, "F3": {"Vzz_1e21_V_per_m2": 27.6, "asymmetry": 0.03}, "F4": {"Vzz_1e21_V_per_m2": 27.4, "asymmetry": 0.03}, "F5": {"Vzz_1e21_V_per_m2": 27.3, "asymmetry": 0.05}, "F6": {"Vzz_1e21_V_per_m2": 27.1, "asymmetry": 0.02}}}, "structure": {"cell": {"a": 6.586, "b": 9.235, "c": 13.448, "beta": 98.53}, "sites": [["C", "2a", 0.0241, 0, 0.1845], ["C", "2a", 0.0436, 0.4479, 0.9109], ["C", "2a", 0.0646, 0.8583, 0.0235], ["C", "2a", 0.0614, 0.6443, 0.6637], ["C", "2a", 0.1164, 0.5803, 0.7699], ["C", "2a", 0.1216, 0.5287, 0.59], ["C", "2a", 0.1714, 0.175, 0.3639], ["C", "2a", 0.1497, 0.8884, 0.7345], ["C", "2a", 0.1719, 0.7895, 0.6579], ["C", "2a", 0.2412, 0.4715, 0.9598], ["C", "2a", 0.261, 0.399, 0.0577], ["C", "2a", 0.2551, 0.0169, 0.7357], ["C", "2a", 0.2764, 0.1326, 0.8113], ["C", "2a", 0.2951, 0.8236, 0.5849], ["C", "2a", 0.3174, 0.6018, 0.8192], ["C", "2a", 0.383, 0.5483, 0.9151], ["C", "2a", 0.382, 0.0491, 0.6653], ["C", "2a", 0.4043, 0.9535, 0.5888], ["C", "2a", 0.4821, 0.1884, 0.694], ["H", "2a", 0.0604, 0.863, 0.7935], ["H", "2a", 0.1782, 0.9763, 0.221], ["H", "2a", 0.311, 0.7497, 0.5242], ["H", "2a", 0.4246, 0.6639, 0.7828], ["H", "2a", 0.5044, 0.9761, 0.534], ["H", "2a", 0.4623, 0.0666, 0.0471], ["O", "2a", 0.0746, 0.3304, 0.0641], ["O", "2a", 0.203, 0.1456, 0.8871], ["O", "2a", 0.2354, 0.8119, 0.0338], ["O", "2a", 0.4008, 0.3928, 0.1255], ["O", "2a", 0.4101, 0.2354, 0.7814], ["O", "2a", 0.3953, 0.7575, 0.3432], ["F", "2a", 0.0386, 0.3997, 0.6051], ["F", "2a", 0.0635, 0.5644, 0.4931], ["F", "2a", 0.2103, 0.2529, 0.4491], ["F", "2a", 0.2429, 0.2505, 0.2915], ["F", "2a", 0.2829, 0.0538, 0.3784], ["F", "2a", 0.3258, 0.5102, 0.6039]], "relaxed_in": "r²SCAN+rVV10", "starting_structure": "a measured one from the Crystallography Open Database"}, "ground_state": {"method": "r²SCAN+rVV10", "program": "dft", "energy_above_hull_meV_per_atom": 246, "magnetic_order": "none"}, "notes_on_the_results": {"notes": ["By Löwdin's projections, O2's p orbital along the axis of Vzz holds 1.80 electrons, and the two across it 1.46 each on average; O3's p orbital along the axis of Vzz holds 1.79 electrons, and the two across it 1.45 each on average; O4's p orbital along the axis of Vzz holds 1.80 electrons, and the two across it 1.45 each on average. These counts move charge from anions to cations, so they compare only between sites with like neighbours, and to about 0.03 electron. In our tests such counts followed large changes of a gradient, but not always those of about 10%.", "Where the asymmetry is near 1, Vzz's sign and axis say little.", "The remaining notes are on the crystal's structure and ground state.", "Its volume ends 7% smaller than in the measured structure from which it began. The calculation leaves out thermal and zero-point expansion."]}, "run_times": {"this_property": ["r²SCAN+rVV10 single point with electric field gradients (74 atoms, 48 k-points): 82 s on 16 vCPUs (Intel Xeon).", "r²SCAN+rVV10 single point (74 atoms, 48 k-points): 1.7 min on 16 vCPUs (Intel Xeon).", "Together these used 49 vCPU-minutes."]}}